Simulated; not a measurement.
{"formula": "Ca5In2As6", "space_group": "Pbam", "property": "orbital make-up of the electronic states", "method": {"name": "r²SCAN+rVV10, with Löwdin's projections of the states", "program": "our DFT code", "known_error": "In our tests on 61 crystals, our DFT code and VASP agreed within 0.05 eV on a centre and 1 point on a share nine times in ten, but another choice of orbitals often changes a share by 10 to 60% of itself, and typically moves a centre by 0.1 eV, or by 0.3 for an early metal's d and 0.7 for a metal's p."}, "notes": ["Our DFT code projects the states on free atoms' orbitals, made orthogonal by Löwdin's method, and our own script averages over energy, so counts and shares are approximate.", "A shell's centre is the mean energy of the middle 80% of its filled states, over all its element's atoms, and its marks are the means around their 10% and 90% points. Its count includes its share of the bonds, so a formally empty shell has one too.", "Energies are from the valence-band top, and states are counted down to −17 eV. A shell may have gaps between its marks, so its centre is a mean and needn't be a level. Weight in a distant band can pull a mark far out, and the centre too.", "The shares of the highest filled and the lowest empty state are means over any states that are degenerate with them. Those within 0.3 eV can differ, since a flatter band nearby can outweigh that state.", "The rest of the states lies in shells that aren't named, such as most elements' outer s, or in no orbital, as between the atoms. Most metals' empty p shells aren't projected on, so their neighbours' counts and shares take in part of that weight.", "The empty d shell of Ca is projected on for the shares, and not for the counts.", "The d shell of Ca is wide enough to take in part of the neighbours' states, so its weight in the filled states can be too high.", "These states are calculated without spin–orbit coupling, which would split In 5p."], "caution": "The crystal's structure or ground state is in some doubt; see the notes after the results.", "structure": {"cell": {"a": 11.412, "b": 13.36, "c": 4.266}, "sites": [["Ca", "2a", 0, 0, 0], ["Ca", "4g", 0.0891, 0.2506, 0], ["Ca", "4g", 0.1789, 0.5122, 0], ["In", "4h", 0.1656, 0.7155, 0.5], ["As", "4g", 0.1614, 0.8287, 0], ["As", "4h", 0.0303, 0.41, 0.5], ["As", "4h", 0.1506, 0.0967, 0.5]], "relaxed_in": "r²SCAN+rVV10", "starting_structure": "a calculated one from the Alexandria database"}, "values": {"filled_shells": {"In 5s": {"electrons_per_atom": 1.1, "centre_eV": -6.58, "lower_mark_eV": -11.1, "upper_mark_eV": -4.2}, "In 5p": {"electrons_per_atom": 2.0, "centre_eV": null, "lower_mark_eV": null, "upper_mark_eV": -1.7}, "As 4s": {"electrons_per_atom": 1.7, "centre_eV": -10.43, "lower_mark_eV": -12.2, "upper_mark_eV": -7.0}, "As 4p": {"electrons_per_atom": 4.3, "centre_eV": -2.24, "lower_mark_eV": -4.6, "upper_mark_eV": -0.9}}, "shares_within_0.3_eV_of_the_valence_band_top_percent": {"As 4p": 84, "Ca 3d": 13, "In 5p": 1, "the rest": 2}, "shares_within_0.3_eV_of_the_conduction_band_bottom_percent": {"As 4p": 35, "Ca 3d": 35, "As 4s": 8, "In 5p": 8, "In 5s": 7, "the rest": 6}, "shares_of_the_highest_filled_state_percent": {"As 4p": 89, "Ca 3d": 8, "In 5p": 1, "the rest": 2}, "shares_of_the_lowest_empty_state_percent": {"Ca 3d": 36, "As 4p": 30, "As 4s": 10, "In 5s": 10, "In 5p": 7, "the rest": 7}}, "ground_state": {"method": "r²SCAN+rVV10", "program": "our DFT code", "energy_above_hull_meV_per_atom": 0, "magnetic_order": "none"}, "notes_on_the_results": {"notes": ["Part of In 5p lies far down, among the s bands, which pull its lower mark down to −10.6 eV, and can pull its centre too, which comes out at −4.59 eV, so neither is given as a value.", "The remaining notes are on the crystal's structure and ground state.", "At its size, the gap in r²SCAN+rVV10 is typically 20 to 40% too narrow, by our tests, and can be under half the real one."]}, "run_times": {"this_property": ["Our DFT code, r²SCAN+rVV10 single point with density of states, 2 runs (26 atoms, 63 k-points, 325-point k-mesh for the density of states): 73 s each on 16 vCPUs (AMD EPYC).", "Of these, the runs added for the analysis of the shells (methods run: r²SCAN+rVV10) used 19 vCPU-minutes.", "Of these, the runs added for the analysis of the band edges (methods run: r²SCAN+rVV10) used 19 vCPU-minutes.", "A calculation may also rest on runs that weren't added for it."]}}